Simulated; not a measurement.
{"formula": "Li3VO4·8H2O", "space_group": "Pc", "property": "relaxed structure and formation energy", "method": {"name": "r²SCAN+rVV10", "program": "dft", "known_error": "On molecular and organic crystals with hydrogen in our tests, none with a Hubbard U, it put 14 formation energies 0.1 eV per atom below their measured enthalpies, and made volumes 5% too small, on average. Its competing phases and elements may have used any of our builds. Put on one zero, their energies agreed within 0.13 meV per atom in nine of ten, but about one magnetic run in fifty ended in another state."}, "notes": ["A learned potential took the relaxation's first steps, and DFT finished it. No distortion of lower symmetry was looked for, except any that an order of spins or orbitals brings, so the crystal may be unstable against one.", "The hull is built from a list of measured and predicted phases of these elements, in the same method. Most of those were relaxed by a learned potential and then loosely by DFT, which in a few left the potential's cell as it was.", "In our tests the cohesive energies of 22 transition metals missed by 0.4 eV per atom on average, and a compound carries its elements' errors in proportion.", "The formation energy leaves out zero-point energy, which matters with so much hydrogen.", "The cohesive energy is relative to free atoms, and not to free molecules.", "A label such as Li1 counts that element's sites, in the structure's order.", "The formation energy is relative to bcc Li, bcc V, O₂ molecules and H₂ molecules.", "Another structure of this formula may hold other molecules, as an isomer does, and then isn't a form of the same compound.", "In a chromate or an alkali metal's vanadate, the gap in r²SCAN+rVV10 can be too wide, as four were by 15 to 23% in our tests."], "values": {"formation_energy_eV_per_atom": -1.442, "energy_above_hull_meV_per_atom": 2, "cohesive_energy_eV_per_atom": 3.98, "band_gap_eV": 4.44, "gap_is_direct": true, "least_direct_gap_eV": 4.44, "density_g_per_cm3": 1.68, "volume_Å3_per_atom": 8.65, "magnetic_order": "none", "dimensions_of_bonding": 0, "is_polar": true, "nearest_neighbours_Å": {"O–H": 0.98, "V–O": 1.7, "Li–O": 1.88}, "neighbours": {"Li1, Li2 and Li3": "4 O at 1.88 to 1.99 Å [LiO₄ tetrahedron, angles 93 to 118°]", "V": "4 O (1 at 1.70, 2 at 1.71 and 1 at 1.73 Å) [VO₄ tetrahedron]", "O1 and O8": "2 H at 1.64 to 1.72 Å (bonded to other atoms) and 1 V at 1.71 to 1.73 Å", "O2, O5 and O6": "2 H at 0.99 to 1.00 Å (104 to 107° apart) and 2 Li at 1.94 to 1.99 Å (Li–O–Li 85 to 114°)", "O3, O4, O7, O10 and O12": "2 H at 0.98 to 1.00 Å (103 to 109° apart) and 1 Li at 1.88 to 1.93 Å", "O9": "2 H at 1.65 and 1.67 Å (bonded to other atoms), 1 V at 1.71 Å and 1 Li at 1.90 Å", "O11": "1 H at 1.62 Å (bonded to another atom) and 1 V at 1.70 Å", "H1, H2, H3, H5, H6, H8, H9, H11, H12, H13, H14, H15 and H16": "1 O at 0.99 to 1.00 Å, facing 1 O at 1.62 to 1.72 Å (O–H···O 169 to 178°)", "H4, H7 and H10": "1 O at 0.98 Å, facing 1 O at 1.78 to 1.80 Å (O–H···O 160 to 172°)"}, "shortest_distances_of_other_pairs_Å": {"Li–Li": 2.68, "Li–V": 3.15}, "lowest_mixture_of_other_formulas": [{"formula": "H2O", "space_group": "R-3", "share_of_atoms": 0.75, "formation_energy_eV_per_atom": -1.067, "structure_is_from": "the Materials Project"}, {"formula": "Li3VO4", "space_group": "Pmn2_1", "share_of_atoms": 0.25, "formation_energy_eV_per_atom": -2.575, "structure_is_from": "the Materials Project"}], "energy_above_that_mixture_meV_per_atom": 2}, "structure": {"cell": {"a": 7.258, "b": 6.451, "c": 12.794, "beta": 112.44}, "sites": [["Li", "2a", 0, 0.049, 0], ["Li", "2a", 0.3491, 0.1542, 0.245], ["Li", "2a", 0.4805, 0.3559, 0.4433], ["V", "2a", 0.8183, 0.4516, 0.681], ["O", "2a", 0.0376, 0.3172, 0.7367], ["O", "2a", 0.0799, 0.0545, 0.1635], ["O", "2a", 0.1856, 0.1802, 0.9461], ["O", "2a", 0.3153, 0.4299, 0.5246], ["O", "2a", 0.3724, 0.4539, 0.2859], ["O", "2a", 0.4507, 0.0636, 0.4051], ["O", "2a", 0.5297, 0.0683, 0.1801], ["O", "2a", 0.6355, 0.3424, 0.7191], ["O", "2a", 0.7383, 0.4512, 0.5364], ["O", "2a", 0.7519, 0.1989, 0.9327], ["O", "2a", 0.8589, 0.3004, 0.23], ["O", "2a", 0.9631, 0.2372, 0.4522], ["H", "2a", 0.0626, 0.0874, 0.6893], ["H", "2a", 0.1215, 0.2337, 0.8673], ["H", "2a", 0.1885, 0.3539, 0.5071], ["H", "2a", 0.2514, 0.303, 0.9896], ["H", "2a", 0.2505, 0.4593, 0.7644], ["H", "2a", 0.3594, 0.0181, 0.9298], ["H", "2a", 0.4091, 0.39, 0.6002], ["H", "2a", 0.4688, 0.4692, 0.763], ["H", "2a", 0.567, 0.0285, 0.9203], ["H", "2a", 0.5715, 0.0773, 0.6881], ["H", "2a", 0.6517, 0.15, 0.1946], ["H", "2a", 0.7168, 0.2483, 0.8542], ["H", "2a", 0.7455, 0.3255, 0.9757], ["H", "2a", 0.8764, 0.3191, 0.481], ["H", "2a", 0.9185, 0.2645, 0.3699], ["H", "2a", 0.9919, 0.1454, 0.1877]], "relaxed_in": "r²SCAN+rVV10", "before_relaxation": {"source": "a calculated one from the Materials Project", "space_group": "Pc", "cell": {"a": 7.352, "b": 6.544, "c": 13.058, "beta": 111.87}, "sites": [["Li", "2a", 0, 0.0465, 0], ["Li", "2a", 0.3489, 0.1516, 0.2448], ["Li", "2a", 0.4848, 0.3563, 0.4443], ["V", "2a", 0.8192, 0.4539, 0.6821], ["O", "2a", 0.0394, 0.3195, 0.7402], ["O", "2a", 0.078, 0.0514, 0.1633], ["O", "2a", 0.185, 0.1771, 0.9438], ["O", "2a", 0.3173, 0.4384, 0.5248], ["O", "2a", 0.3723, 0.4516, 0.2864], ["O", "2a", 0.4497, 0.0636, 0.4047], ["O", "2a", 0.5286, 0.0619, 0.1777], ["O", "2a", 0.6331, 0.3456, 0.7196], ["O", "2a", 0.7462, 0.4511, 0.5381], ["O", "2a", 0.7493, 0.1987, 0.9339], ["O", "2a", 0.8568, 0.2956, 0.2297], ["O", "2a", 0.9692, 0.2411, 0.4522], ["H", "2a", 0.0618, 0.0897, 0.6898], ["H", "2a", 0.1211, 0.2319, 0.8661], ["H", "2a", 0.1919, 0.3599, 0.5063], ["H", "2a", 0.2504, 0.2988, 0.9877], ["H", "2a", 0.2503, 0.4629, 0.7665], ["H", "2a", 0.3555, 0.0174, 0.9277], ["H", "2a", 0.4084, 0.4006, 0.6001], ["H", "2a", 0.4677, 0.4711, 0.7628], ["H", "2a", 0.5651, 0.0295, 0.9207], ["H", "2a", 0.5692, 0.0839, 0.6871], ["H", "2a", 0.6503, 0.1435, 0.1922], ["H", "2a", 0.716, 0.2491, 0.8567], ["H", "2a", 0.7468, 0.3246, 0.978], ["H", "2a", 0.8827, 0.3217, 0.4821], ["H", "2a", 0.9217, 0.2646, 0.3704], ["H", "2a", 0.9897, 0.1433, 0.1869]]}}, "notes_on_the_results": {"notes": ["Through its 4 O, Li1 shares a corner with 1 Li (Li–O–Li 114°). Through its 4 O, Li2 shares an edge with 1 Li, and a corner with 1 Li (Li–O–Li 114°). Through its 4 O, Li3 shares an edge with 1 Li, and a corner with 1 V. Through its 4 O, V shares a corner with 1 Li.", "The strongest bonds, judged by their lengths, form separate Li₃VO₁₂H₁₆ groups, and the shortest contact between those is O–H at 1.62 Å. Between atoms other than H it is O–O at 2.62 Å.", "Another structure of this formula, one from the Materials Project in space group P1, lies 3 meV per atom below the crystal, which counts as a tie, and has nearly the same volume.", "The relaxed crystal is itself among the listed phases, one from the Materials Project, and the Materials Project or the COD lists a sample in its space group.", "No moments survive from a start with parallel spins.", "The band gap is direct, at the zone-boundary point k = (0, 0.5, 0). Here k is in the reciprocal axes of the conventional cell."]}, "run_times": {"relaxation_and_ground_state": ["The learned potential PET-OMat, first guess at the structure, which DFT may not use (64 atoms): 14 s on 4 vCPUs (AMD EPYC).", "r²SCAN+rVV10 single point (64 atoms, 18 k-points, spin-polarised): 32 s on 16 vCPUs (Intel Xeon).", "r²SCAN+rVV10 relaxation, 2 runs (64 atoms): 22 s (18 k-points, 6 steps) and 25 s (72 k-points, 2 steps) on 16 vCPUs (Intel Xeon).", "r²SCAN+rVV10 single point with band energies, 3 runs (64 atoms, 18 k-points): from 22 s (bands at 23 k-points) to 52 s (bands at 76 k-points) on 16 vCPUs (Intel Xeon), summing to 1.7 min.", "Together these used 49 vCPU-minutes."]}}